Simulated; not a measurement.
{"formula": "Ag4Zn2Sn", "space_group": "I4/mmm", "property": "electric field gradients and quadrupole couplings", "method": {"name": "r²SCAN", "program": "dft", "known_error": "In our tests on 74 crystals, 83 quadrupole couplings of various elements lay typically 10% from the measured ones, and within 25% four times in five, though small ones can be far off."}, "notes": ["The gradients are for atoms at rest. Vzz is the tensor's principal value of largest size. A coupling is the size of eQVzz/h, for the isotope's tabulated quadrupole moment Q (Stone, IAEA, INDC(NDS)-0833, 2021).", "Spin–orbit coupling is left out, which can move the gradients at and beside Sn. In our tests it moved some heavy elements' by next to nothing, and Bi's in Bi₂Se₃ by over half.", "The remaining notes are on the crystal's structure and ground state.", "r²SCAN puts grey tin, the reference for Sn, about 0.1 eV per atom too far below white tin, the metal (against the real difference in Mehl et al., arXiv:2010.07168). So a metal's formation energy can be about 0.1 eV too high for each Sn atom, as our fit to measured intermetallics also finds, with a wide scatter. That changes its energy above the hull only where elemental Sn is a competing phase."], "caution": "Some of these results are doubtful; see the notes after them.", "structure": {"cell": {"a": 6.975, "c": 5.21}, "sites": [["Ag", "8h", 0.3008, 0.3008, 0], ["Zn", "4d", 0, 0.5, 0.25], ["Sn", "2a", 0, 0, 0]], "relaxed_in": "r²SCAN", "starting_structure": "a calculated one from the Alexandria database"}, "values": {"sites": {"Ag": {"Vzz_1e21_V_per_m2": -4.01, "asymmetry": 0.74}, "Zn": {"Vzz_1e21_V_per_m2": -3.69, "asymmetry": 0.0, "Vzz_axis": "along c (towards a neighbouring Zn)", "isotope": "67Zn", "quadrupole_coupling_size_MHz": 10.9, "highest_NQR_line_MHz": 3.27}, "Sn": {"Vzz_1e21_V_per_m2": 2.91, "asymmetry": 0.0}}}, "ground_state": {"method": "r²SCAN", "program": "dft", "energy_above_hull_meV_per_atom": 117, "magnetic_order": "none"}, "notes_on_the_results": {"notes": ["At Ag and Sn, a coarser mesh of k-points may change the gradient by up to a quarter, or by 0.04 × 10²¹ V/m² where it is small.", "The remaining notes are on the crystal's structure and ground state.", "The crystal's relaxation began in space group C2/m with 7 atoms in the primitive cell, and ended within 0.03 Å of the higher symmetry of space group I4/mmm."]}, "run_times": {"this_property": ["r²SCAN single point with electric field gradients (7 atoms, 16×16×16 k-mesh): 23 s on 16 vCPUs (Intel Xeon).", "r²SCAN single point with electric field gradients (7 atoms, 1,536 k-points): 15 s on 4 vCPUs (AMD EPYC).", "Together these used 7.1 vCPU-minutes."]}}